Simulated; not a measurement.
{"formula": "ZrO2", "space_group": "I4_1/amd", "property": "electric field gradients and quadrupole couplings", "method": {"name": "r²SCAN", "program": "dft", "known_error": "In our tests on 74 crystals, 83 quadrupole couplings of various elements lay typically 10% from the measured ones, and within 25% four times in five, though small ones can be far off."}, "notes": ["The gradients are for atoms at rest. Vzz is the tensor's principal value of largest size. A coupling is the size of eQVzz/h, for the isotope's tabulated quadrupole moment Q (Stone, IAEA, INDC(NDS)-0833, 2021).", "The remaining notes are on the crystal's structure and ground state.", "The gap in r²SCAN is typically 20 to 30% too narrow, by our tests."], "caution": "Some of these results are doubtful; see the notes after them.", "structure": {"origin_choice": 2, "cell": {"a": 4.014, "c": 10.695}, "sites": [["Zr", "4a", 0, 0.75, 0.125], ["O", "8e", 0, 0.25, 0.0764]], "relaxed_in": "r²SCAN", "starting_structure": "a calculated one from the Alexandria database"}, "values": {"sites": {"Zr": {"Vzz_1e21_V_per_m2": 2.34, "asymmetry": 0.0, "isotope": "91Zr", "quadrupole_coupling_size_MHz": 9.96, "highest_NQR_line_MHz": 2.99}, "O": {"Vzz_1e21_V_per_m2": 0.4, "asymmetry": 0.82, "Vzz_axis": "at right angles to c", "isotope": "17O", "quadrupole_coupling_size_MHz": 0.245, "highest_NQR_line_MHz": 0.067}}}, "ground_state": {"method": "r²SCAN", "program": "dft", "energy_above_hull_meV_per_atom": 48, "magnetic_order": "none"}, "notes_on_the_results": {"notes": ["By Löwdin's projections, O's p orbital along the axis of Vzz holds 1.63 electrons, and the two across it 1.69 each on average. These counts move charge from anions to cations, so they compare only between sites with like neighbours, and to about 0.03 electron. In our tests an imbalance of under 0.2 electron followed the gradient poorly.", "Where the asymmetry is near 1, Vzz's sign and axis say little.", "The remaining notes are on the crystal's structure and ground state.", "The crystal lies 48 meV per atom above another structure of this formula, a measured one (COD 2300296) in space group P2_1/c."]}, "run_times": {"this_property": ["r²SCAN single point with electric field gradients (6 atoms, 512 k-points): 4 s on 4 vCPUs (Intel Xeon).", "r²SCAN single point (6 atoms, 512 k-points): 6 s on 4 vCPUs (Intel Xeon).", "Together these used 40 vCPU-seconds."]}}